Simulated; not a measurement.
{"formula": "NaLiBeF4", "space_group": "Pnma", "property": "refractive index and optical absorption", "method": {"name": "r²SCAN by independent particles, moved to HSE06's gap, without excitons, local fields, phonons or spin–orbit coupling", "program": "dft", "known_error": "In our tests on 54 crystals with direct gaps over 1.2 eV, it missed the refractive index measured below the gap by 3% on average, while Abbe numbers were about a quarter too high, and absorption near the edge was often only half the measured."}, "notes": ["The onsets rest on HSE06's gap, which is too narrow in such halides, and leave out excitons, which lower a real edge and so take back part of that error. In our tests on five, that gap lay from 1.5 eV under the measured edge of absorption to 0.3 above it.", "The remaining notes are on the crystal's structure and ground state.", "The gap of a halide in r²SCAN is typically 25 to 35% too narrow, by our tests."], "values": {"refractive_index_at_long_wavelengths": 1.33, "electronic_permittivity": 1.76, "refractive_index_at_589_nm": 1.33, "birefringence_at_long_wavelengths": 0.002, "birefringence_at_589_nm": 0.002, "abbe_number": 130, "onset_of_direct_absorption_at_1_per_μm_eV": 10.17, "onset_above_band_gap_eV": 0.2, "onset_of_direct_absorption_at_10_per_μm_eV": 10.5, "direct_absorption_at_589_nm_per_μm": 0, "efficiency_of_an_ideal_solar_cell_0.5_μm_thick_by_direct_absorption_percent": 0.0}, "structure": {"cell": {"a": 10.69, "b": 6.13, "c": 4.594}, "sites": [["Na", "4c", 0.2265, 0.25, 0.4682], ["Li", "4a", 0, 0, 0], ["Be", "4c", 0.4216, 0.25, 0.9], ["F", "4c", 0.0535, 0.25, 0.7496], ["F", "4c", 0.4241, 0.25, 0.2329], ["F", "8d", 0.1443, 0.5464, 0.2681]], "relaxed_in": "r²SCAN", "starting_structure": "a calculated one from the Materials Project"}, "ground_state": {"method": "r²SCAN", "program": "dft", "energy_above_hull_meV_per_atom": 0, "magnetic_order": "none"}, "notes_on_the_results": {"notes": ["Every transition is moved up by 1.42 eV, which makes the least direct gap 9.97 eV, as in HSE06. That is also its band gap.", "The transition across r²SCAN's least direct gap, at Γ, is forbidden or nearly so: its Kane energy 2|p|²/m is under 0.01 eV. The first transition at that point whose mean Kane energy is 1 eV or more lies 0.20 eV higher.", "The polarisations' onsets lie close together: their spread, from where one reaches 1 per μm to where all do, is 0.08 eV.", "Up to 17 eV, the mean ε₂, smoothed by 0.1 eV, has a peak of 1.1 at 15.4 eV."]}, "run_times": {"this_property": ["HSE06 single point with band energies (28 atoms, 16 k-points, bands at 4 k-points): 23 s on 16 vCPUs (AMD EPYC).", "r²SCAN single point with independent-particle optics (28 atoms, 60 k-points, 30-point k-mesh for the optics, 174 bands, k·p interpolation between the k-points): 1.9 min on 4 vCPUs (AMD EPYC).", "r²SCAN single point with independent-particle optics (28 atoms, 60 k-points, 1 k-point for the optics, 63 empty bands): 30 s on 4 vCPUs (AMD EPYC).", "Together these used 16 vCPU-minutes."]}}